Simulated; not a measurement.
{"formula": "C14H11N5", "space_group": "P-1", "property": "electric field gradients and quadrupole couplings", "method": {"name": "r²SCAN+rVV10", "program": "dft", "known_error": "In our tests on 74 crystals, 83 quadrupole couplings of various elements lay typically 10% from the measured ones, and within 25% four times in five, though small ones can be far off."}, "notes": ["The gradients are for atoms at rest. Vzz is the tensor's principal value of largest size. A coupling is the size of eQVzz/h, for the isotope's tabulated quadrupole moment Q (Stone, IAEA, INDC(NDS)-0833, 2021). A site's number counts its element's sites in the structure's order.", "Our tests had no ²H, and no ¹⁴N in a molecule. Where water or a CH₃, NH₃ or NH₄ group turns, a measured coupling is an average, and can be far smaller.", "The remaining notes are on the crystal's structure and ground state.", "In a crystal of molecules, the gap in r²SCAN+rVV10 was typically 35 to 45% narrower than by G₀W₀ in our tests."], "caution": "Some of these results are doubtful; see the notes after them.", "structure": {"cell": {"a": 7.842, "b": 8.433, "c": 9.457, "alpha": 107.97, "beta": 105.88, "gamma": 94.15}, "sites": [["C", "2i", 0.0426, 0.4356, 0.2625], ["C", "2i", 0.0544, 0.3045, 0.1357], ["C", "2i", 0.055, 0.8762, 0.1445], ["C", "2i", 0.0728, 0.7388, 0.012], ["C", "2i", 0.0966, 0.4719, 0.755], ["C", "2i", 0.1042, 0.9545, 0.7018], ["C", "2i", 0.1105, 0.0796, 0.8435], ["C", "2i", 0.1919, 0.0811, 0.3881], ["C", "2i", 0.214, 0.6441, 0.0291], ["C", "2i", 0.2246, 0.512, 0.9006], ["C", "2i", 0.347, 0.6686, 0.1745], ["C", "2i", 0.3472, 0.832, 0.5937], ["C", "2i", 0.3802, 0.0505, 0.8551], ["C", "2i", 0.4341, 0.6956, 0.6448], ["H", "2i", 0.1049, 0.368, 0.6564], ["H", "2i", 0.1433, 0.4648, 0.3757], ["H", "2i", 0.164, 0.234, 0.1498], ["H", "2i", 0.2334, 0.7791, 0.4868], ["H", "2i", 0.3168, 0.1476, 0.4795], ["H", "2i", 0.3317, 0.4389, 0.9167], ["H", "2i", 0.3355, 0.604, 0.6534], ["H", "2i", 0.4432, 0.9147, 0.5722], ["H", "2i", 0.4968, 0.6293, 0.5593], ["H", "2i", 0.4631, 0.2504, 0.2409], ["H", "2i", 0.475, 0.9381, 0.1087], ["N", "2i", 0.0422, 0.1288, 0.4158], ["N", "2i", 0.205, 0.9611, 0.2624], ["N", "2i", 0.2789, 0.9392, 0.7121], ["N", "2i", 0.2865, 0.1371, 0.9382], ["N", "2i", 0.4622, 0.6732, 0.2836]], "relaxed_in": "r²SCAN+rVV10", "starting_structure": "a measured one from the Crystallography Open Database"}, "values": {"sites": {"C1": {"Vzz_1e21_V_per_m2": 3.4, "asymmetry": 0.1}, "C2": {"Vzz_1e21_V_per_m2": 3.21, "asymmetry": 0.19}, "C3": {"Vzz_1e21_V_per_m2": 2.73, "asymmetry": 0.38}, "C4": {"Vzz_1e21_V_per_m2": 2.44, "asymmetry": 0.51}, "C5": {"Vzz_1e21_V_per_m2": 3.4, "asymmetry": 0.09}, "C6": {"Vzz_1e21_V_per_m2": -2.2, "asymmetry": 0.49}, "C7": {"Vzz_1e21_V_per_m2": -1.71, "asymmetry": 0.58}, "C8": {"Vzz_1e21_V_per_m2": -2.71, "asymmetry": 1.0}, "C9": {"Vzz_1e21_V_per_m2": -1.93, "asymmetry": 0.21}, "C10": {"Vzz_1e21_V_per_m2": 3.28, "asymmetry": 0.3}, "C11": {"Vzz_1e21_V_per_m2": -3.66, "asymmetry": 0.05}, "C12": {"Vzz_1e21_V_per_m2": 3.83, "asymmetry": 0.16}, "C13": {"Vzz_1e21_V_per_m2": -2.73, "asymmetry": 0.44}, "C14": {"Vzz_1e21_V_per_m2": 1.03, "asymmetry": 0.13}, "H1": {"Vzz_1e21_V_per_m2": 2.69, "asymmetry": 0.05, "isotope": "2H", "quadrupole_coupling_size_MHz": 0.186, "highest_NQR_line_MHz": 0.142}, "H2": {"Vzz_1e21_V_per_m2": 2.87, "asymmetry": 0.06, "isotope": "2H", "quadrupole_coupling_size_MHz": 0.198, "highest_NQR_line_MHz": 0.152}, "H3": {"Vzz_1e21_V_per_m2": 2.84, "asymmetry": 0.07, "isotope": "2H", "quadrupole_coupling_size_MHz": 0.196, "highest_NQR_line_MHz": 0.151}, "H4": {"Vzz_1e21_V_per_m2": 2.72, "asymmetry": 0.06, "isotope": "2H", "quadrupole_coupling_size_MHz": 0.188, "highest_NQR_line_MHz": 0.144}, "H5": {"Vzz_1e21_V_per_m2": 2.67, "asymmetry": 0.09, "isotope": "2H", "quadrupole_coupling_size_MHz": 0.185, "highest_NQR_line_MHz": 0.142}, "H6": {"Vzz_1e21_V_per_m2": 2.84, "asymmetry": 0.08, "isotope": "2H", "quadrupole_coupling_size_MHz": 0.196, "highest_NQR_line_MHz": 0.151}, "H7": {"Vzz_1e21_V_per_m2": 2.81, "asymmetry": 0.02, "isotope": "2H", "quadrupole_coupling_size_MHz": 0.194, "highest_NQR_line_MHz": 0.147}, "H8": {"Vzz_1e21_V_per_m2": 2.72, "asymmetry": 0.07, "isotope": "2H", "quadrupole_coupling_size_MHz": 0.188, "highest_NQR_line_MHz": 0.145}, "H9": {"Vzz_1e21_V_per_m2": 2.82, "asymmetry": 0.02, "isotope": "2H", "quadrupole_coupling_size_MHz": 0.195, "highest_NQR_line_MHz": 0.147}, "H10": {"Vzz_1e21_V_per_m2": 2.72, "asymmetry": 0.04, "isotope": "2H", "quadrupole_coupling_size_MHz": 0.188, "highest_NQR_line_MHz": 0.143}, "H11": {"Vzz_1e21_V_per_m2": 2.82, "asymmetry": 0.08, "isotope": "2H", "quadrupole_coupling_size_MHz": 0.195, "highest_NQR_line_MHz": 0.15}, "N1": {"Vzz_1e21_V_per_m2": -8.44, "asymmetry": 0.12, "Vzz_axis": "at 56° to its shortest bond (to C)", "isotope": "14N", "quadrupole_coupling_size_MHz": 4.17, "highest_NQR_line_MHz": 3.25}, "N2": {"Vzz_1e21_V_per_m2": -9.06, "asymmetry": 0.09, "Vzz_axis": "at 59° to its shortest bond (to C)", "isotope": "14N", "quadrupole_coupling_size_MHz": 4.48, "highest_NQR_line_MHz": 3.46}, "N3": {"Vzz_1e21_V_per_m2": -5.44, "asymmetry": 0.08, "Vzz_axis": "at 88° to its shortest bond (to C)", "isotope": "14N", "quadrupole_coupling_size_MHz": 2.69, "highest_NQR_line_MHz": 2.07}, "N4": {"Vzz_1e21_V_per_m2": -7.7, "asymmetry": 0.21, "Vzz_axis": "at 50° to its shortest bond (to C)", "isotope": "14N", "quadrupole_coupling_size_MHz": 3.81, "highest_NQR_line_MHz": 3.05}, "N5": {"Vzz_1e21_V_per_m2": -7.74, "asymmetry": 0.12, "Vzz_axis": "towards a neighbouring C", "isotope": "14N", "quadrupole_coupling_size_MHz": 3.83, "highest_NQR_line_MHz": 2.98}}}, "ground_state": {"method": "r²SCAN+rVV10", "program": "dft", "energy_above_hull_meV_per_atom": 215, "magnetic_order": "none"}, "notes_on_the_results": {"notes": ["By Löwdin's projections, N1's p orbital along the axis of Vzz holds 1.60 electrons, and the two across it 1.16 each on average; N2's p orbital along the axis of Vzz holds 1.61 electrons, and the two across it 1.16 each on average; N5's p orbital along the axis of Vzz holds 1.49 electrons, and the two across it 1.12 each on average. These counts move charge from anions to cations, so they compare only between sites with like neighbours, and to about 0.03 electron. In our tests such counts followed large changes of a gradient, but not always those of about 10%.", "Where the asymmetry is near 1, Vzz's sign and axis say little.", "The remaining notes are on the crystal's structure and ground state.", "Its volume ends 5% smaller than in the measured structure from which it began. The calculation leaves out thermal and zero-point expansion."]}, "run_times": {"this_property": ["r²SCAN+rVV10 single point with electric field gradients (60 atoms, 96 k-points): 20 s on 16 vCPUs (AMD EPYC).", "r²SCAN+rVV10 single point (60 atoms, 96 k-points): 30 s on 16 vCPUs (AMD EPYC).", "Together these used 13 vCPU-minutes."]}}